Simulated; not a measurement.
{"material": "amorphous Ge₁₄Te₇₃Se₁₃", "family": "infrared chalcogenide glasses", "design": {"base": "Te", "second": "Ge", "second_percent": 14, "third": "Se", "third_percent": 13, "fourth": null, "fourth_percent": 0}, "nominal_atomic_percent": {"Ge": 14.0, "Se": 13.0, "Te": 73.0}, "method": "One cell of this glass, which learned potentials quenched from the melt and DFT then relaxed. One cell's values scatter about the glass's. The melts were cooled under a load, which was chosen to bring six trial glasses near their measured densities. So fast a quench leaves more disorder than a real glass has, and the composition may really crystallise or unmix. VASP then calculated the cells in r²SCAN+rVV10 at one k-point, without spin. A cell counts as relaxed if no force is over 0.15 eV/Å. A learned potential proposes how the ions follow a strain or a field, and directions in which it slides are pinned. That can leave one cell's modulus a fifth too high. The moduli are Voigt's averages, an upper bound. Neighbours are counted within 0.4 Å of the sum of their covalent radii but not across four-membered rings, and their means are over the atoms. The mean bond length averages each kind of bond's median. The formation energy is from the elements' crystals and molecules, whose runs had their own cutoff and k-meshes, with no correction. The electrons' responses are plain r²SCAN's. The spectrum is of independent electrons on a finer mesh, with the empty bands raised by HSE06's shift. Tauc's line is fitted where α is 100,000 to 400,000 per cm. The index is at 1550 nm, from that spectrum alone. The index leaves out the defects' absorption, below the Tauc gap or under 0.25 eV in r²SCAN. A nearly gapless cell's index can be a fifth from the others'.", "check_against_measurements": {"summary": "Against measurements on chalcogenide films and glasses, this method's mean error, and its root-mean-square error in a change, were: density 3% low and 4% (32 cases, and 1 with no value); Young's modulus 14% low and 20% (32 cases); index 7% high and 11% (18 cases); dielectric constant κ 4% high and 24% (8 cases, and 2 with no value); Tauc gap 22% low and 29% (27 cases). Over amorphous materials of all sorts, they were 1% high and 2% for 50 bond lengths, and 1% high and 13% for 53 coordination numbers. Between like materials the Tauc gap did no better than predicting no change. There were too few cases to judge dielectric constant κ. No formation energy or thermal conductivity was compared.", "properties": {"density": {"bar": "met", "least_change_taken_as_resolved": "10%"}, "Young's modulus": {"bar": "missed, with an error in a change of 20%, against a bar of 13% and 44% for predicting no change", "least_change_taken_as_resolved": "22%"}, "refractive index": {"bar": "missed, with an error in a change of 11%, against a bar of 3.5% and 22% for predicting no change", "least_change_taken_as_resolved": "13%"}, "mean bond length": {"bar": "missed, with an error in a change of 2.7% among films, against a bar of 2% and 22% for predicting no change", "least_change_taken_as_resolved": "4%"}, "mean coordination number": {"bar": "missed, with an error in a change of 13% (15% among films), against a bar of 10% and 69% for predicting no change", "least_change_taken_as_resolved": "17%"}}, "failed": {"Tauc gap, between like materials": "an error in a change of 29%, against a bar of 9% and 24% for predicting no change"}}, "atoms_in_the_cell": {"Ge": 14, "Se": 13, "Te": 73}, "density_g_per_cm3": 5.408, "youngs_modulus_gpa": 19.059, "mean_coordination": 2.4, "mean_bond_length_angstrom": 2.679, "formation_energy_ev_per_atom": 0.042, "refractive_index": 4.178, "tauc_gap_ev": 0.742, "bulk_modulus_gpa": 15.74, "shear_modulus_gpa": 7.34, "hse06_gap_between_levels_at_gamma_ev": 0.29, "failures": ["It gave no response to a field. Its gap in r²SCAN is under 0.25 eV, which is too narrow for a finite field."], "structure_from_the_learned_potential": {"cubic_cell_side_angstrom": 15.114, "positions_angstrom": {"Ge": [[3.145, 0.721, 6.777], [8.111, 0.219, 2.627], [12.499, 6.836, 3.123], [14.977, 9.413, 2.214], [9.054, 5.611, 14.489], [14.057, 3.657, 3.512], [2.599, 11.376, 0.824], [14.639, 12.884, 5.723], [6.136, 8.134, 0.791], [6.744, 7.695, 12.467], [5.067, 12.849, 7.558], [2.15, 10.806, 8.817], [6.756, 0.635, 6.022], [3.905, 8.015, 14.723]], "Se": [[14.597, 7.729, 3.858], [3.607, 13.685, 5.891], [7.475, 9.143, 14.213], [4.49, 6.815, 12.752], [2.213, 9.826, 2.618], [6.535, 14.329, 4.115], [6.788, 14.421, 8.029], [12.862, 4.898, 1.839], [14.509, 4.785, 5.608], [7.99, 5.671, 12.357], [12.328, 13.174, 5.26], [3.257, 10.162, 13.96], [14.992, 10.547, 5.71]], "Te": [[8.56, 13.301, 13.981], [12.318, 6.043, 11.686], [12.202, 0.463, 1.871], [6.615, 8.921, 10.118], [10.23, 13.839, 2.718], [5.689, 10.473, 6.797], [11.265, 2.924, 12.453], [1.747, 6.731, 0.621], [0.354, 7.052, 7.763], [9.11, 1.8, 5.988], [9.796, 3.131, 14.777], [0.689, 1.167, 5.925], [12.153, 0.329, 8.592], [9.671, 10.077, 4.368], [0.412, 12.741, 0.214], [5.144, 3.876, 14.809], [0.778, 7.273, 10.495], [11.76, 8.617, 6.561], [8.956, 14.791, 11.339], [8.185, 11.237, 2.315], [0.739, 14.338, 3.945], [2.269, 4.849, 4.81], [13.26, 8.704, 11.413], [7.457, 5.952, 1.483], [1.599, 3.475, 8.872], [10.966, 6.311, 5.179], [12.539, 1.729, 4.36], [6.993, 0.277, 0.269], [0.089, 13.911, 8.043], [4.804, 0.239, 12.524], [8.57, 2.678, 3.223], [7.337, 5.031, 8.657], [11.306, 7.035, 14.374], [7.076, 1.663, 11.738], [13.725, 12.61, 11.748], [13.487, 2.679, 9.308], [12.292, 13.54, 14.118], [1.717, 13.454, 12.695], [3.918, 5.088, 9.046], [5.788, 9.887, 2.668], [4.599, 13.024, 1.175], [8.754, 11.511, 6.658], [14.769, 8.537, 14.894], [10.958, 8.447, 1.845], [14.79, 1.542, 14.748], [6.068, 7.065, 5.273], [4.464, 5.976, 3.321], [3.425, 2.716, 13.015], [0.568, 0.822, 12.224], [14.708, 11.311, 9.162], [4.88, 2.452, 5.947], [11.455, 12.182, 7.464], [2.939, 0.188, 1.021], [2.963, 8.974, 10.453], [4.941, 1.985, 1.82], [9.446, 8.577, 8.158], [7.588, 11.538, 10.525], [2.438, 10.369, 6.193], [7.52, 4.736, 5.929], [9.64, 1.453, 8.969], [3.675, 12.716, 9.771], [12.006, 10.939, 15.083], [10.755, 9.782, 12.502], [13.718, 11.69, 2.388], [12.425, 4.353, 7.221], [13.862, 3.843, 13.332], [9.911, 5.929, 9.146], [2.871, 1.07, 9.392], [1.474, 5.278, 13.434], [6.196, 12.376, 12.78], [3.109, 6.934, 7.136], [1.346, 3.23, 2.563], [11.128, 12.015, 10.843]]}}, "structure_relaxed_by_dft": {"cubic_cell_side_angstrom": 15.165, "positions_angstrom": {"Ge": [[3.202, 0.638, 6.861], [8.126, 0.22, 2.654], [12.456, 6.882, 3.153], [15.033, 9.449, 2.193], [9.069, 5.581, 14.521], [13.864, 3.661, 3.58], [2.639, 11.398, 0.72], [14.758, 12.773, 5.643], [6.214, 8.181, 0.758], [6.873, 7.784, 12.511], [5.135, 12.845, 7.661], [2.213, 10.804, 8.842], [6.823, 0.555, 6.083], [3.997, 8.077, 14.745]], "Se": [[14.634, 7.678, 3.77], [3.716, 13.668, 5.949], [7.63, 9.183, 14.286], [4.66, 6.82, 12.829], [2.213, 9.908, 2.583], [6.536, 14.369, 4.125], [6.967, 14.322, 8.053], [12.388, 4.792, 2.064], [14.366, 4.654, 5.703], [8.094, 5.73, 12.356], [12.432, 13.149, 5.134], [3.212, 10.157, 13.897], [15.132, 10.474, 5.67]], "Te": [[8.379, 13.44, 14.27], [12.39, 5.921, 11.629], [12.429, 0.306, 1.748], [6.641, 9.144, 10.248], [10.248, 13.869, 2.453], [5.656, 10.43, 6.964], [11.387, 2.913, 12.473], [1.82, 6.8, 0.64], [0.55, 6.944, 7.691], [9.221, 1.612, 6.018], [9.881, 3.121, 14.774], [0.824, 1.098, 5.826], [12.156, 0.311, 8.583], [9.61, 10.07, 4.376], [0.425, 12.749, 0.177], [4.881, 4.034, 14.897], [0.835, 7.225, 10.455], [11.832, 8.794, 6.634], [8.952, 14.834, 11.487], [8.132, 11.243, 2.341], [0.872, 14.254, 3.923], [2.339, 5.04, 5.043], [13.321, 8.611, 11.356], [7.529, 5.988, 1.468], [1.658, 3.379, 8.82], [10.971, 6.506, 5.269], [12.787, 1.435, 4.294], [6.903, 0.423, 0.331], [0.093, 13.844, 7.979], [4.719, 0.35, 12.794], [8.708, 2.604, 3.39], [7.398, 5.2, 8.766], [11.279, 7.057, 14.463], [6.923, 1.568, 11.598], [13.704, 12.9, 11.628], [13.51, 2.636, 9.312], [12.266, 13.579, 14.018], [1.573, 13.77, 12.782], [3.988, 4.934, 9.195], [5.744, 9.881, 2.647], [4.672, 13.048, 0.991], [8.908, 11.869, 6.428], [14.895, 8.52, 14.933], [10.974, 8.472, 1.731], [0.143, 1.835, 0.198], [6.22, 7.036, 5.082], [4.474, 5.814, 3.364], [3.427, 2.866, 12.871], [0.023, 0.905, 12.731], [14.814, 11.279, 9.144], [4.975, 2.398, 6.2], [11.498, 12.278, 7.373], [2.825, 0.212, 0.815], [3.081, 8.885, 10.405], [4.615, 2.103, 1.819], [9.504, 8.827, 8.196], [7.614, 11.75, 10.775], [2.69, 10.328, 6.271], [7.571, 4.764, 6.068], [9.615, 1.283, 9.1], [3.694, 12.747, 9.85], [12.087, 10.99, 15.029], [10.847, 9.761, 12.421], [13.702, 11.678, 2.341], [12.377, 4.382, 7.342], [13.936, 4.142, 13.367], [9.952, 6.248, 9.166], [2.736, 0.88, 9.447], [1.379, 5.557, 13.341], [6.046, 12.381, 13.122], [3.335, 6.864, 7.257], [1.116, 3.682, 2.571], [11.187, 11.958, 10.706]]}}, "run_times": ["melt and quench on a learned NEP in LAMMPS, and an anneal on PET-MAD-S 1.6, 6 runs (100 atoms): 1,071 to 1,111 s each on 4 vCPUs (AMD EPYC).", "r²SCAN+rVV10 relaxation in VASP, 6 runs (100 atoms): 814 to 2,144 s each on 16 vCPUs (AMD EPYC, Intel Xeon).", "a step, with no result, 4 runs: 79 to 95 s each on 16 vCPUs (AMD EPYC, Intel Xeon).", "r²SCAN+rVV10 elastic constants in VASP, 6 runs (100 atoms): 1,236 to 1,979 s each on 16 vCPUs (AMD EPYC, Intel Xeon).", "HSE06 levels in VASP, 4 runs (100 atoms): 232 to 269 s each on 16 vCPUs (AMD EPYC, Intel Xeon).", "r²SCAN optical spectrum in VASP, 4 runs (100 atoms): 543 to 850 s each on 16 vCPUs (AMD EPYC, Intel Xeon)."]}